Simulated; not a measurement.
{"formula": "ZrO2", "space_group": "Fm-3m", "property": "relaxed structure and ground state", "method": {"name": "LAK", "program": "VASP 6.6.1", "in_general": "The crystal is relaxed with density functional theory in VASP, a plane-wave PAW code, using LAK, a meta-GGA functional, with spin. DFT starts from a learned potential's guess (PET-MAD or PET-OMat) where that lies near the starting structure, and from the starting structure too where the guess goes far. A few collinear magnetic orders are tried wherever a moment survives, and the relaxation keeps the starting symmetry unless such an order lowers it. All this is at 0 K, for perfectly ordered crystals, without zero-point energy, spin–orbit coupling, a Hubbard U or long-range dispersion forces. VASP gives the energies, forces and stresses, and our own optimiser moves the atoms and the cell, with the stress corrected for the finite cutoff.", "caveats": ["Pure ZrO₂ is cubic only when very hot. Cubic crystals measured at room temperature usually hold Y or Ca, with O vacancies. This is the pure oxide."]}, "structure": {"cell": {"a": 5.133}, "sites": [["Zr", "4a", 0, 0, 0], ["O", "8c", 0.25, 0.25, 0.25]], "relaxed_in": "LAK", "starting_structure": "a measured one from the Crystallography Open Database", "before_relaxation": {"space_group": "Fm-3m", "cell": {"a": 5.09}, "sites": [["Zr", "4a", 0, 0, 0], ["O", "8c", 0.25, 0.25, 0.25]]}}, "values": {"volume_Å3_per_atom": 11.27, "density_g_per_cm3": 6.05, "formation_energy_eV_per_atom": -3.693, "band_gap_eV": 3.9, "least_direct_gap_eV": 4.32, "magnetic_order": "none"}, "measured": ["Measured at an unlisted temperature: a = 5.090 Å (Katz, Journal of the American Ceramic Society 54, 531, 1971; COD 1521753). The relaxed volume is 2.6% larger."], "notes_on_the_results": {"notes": ["Relaxed ZrO₂: space group Fm-3m, 3 atoms in the primitive cell, 11.27 Å³ per atom, 6.05 g/cm³", "Neighbours: Zr has 8 O at 2.22 Å [ZrO₈ cube]. O has 4 Zr at 2.22 Å. The shortest Zr–Zr distance is 3.63 Å.", "Formation energy: −3.693 eV per atom, from hcp Zr (space group P6_3/mmc) and O₂ molecules.", "Magnetism: no moments survive from a start with parallel spins.", "Band gap (LAK): 3.90 eV, indirect, from X to Γ. The least direct gap is 4.32 eV, at X."]}, "run_times": {"this_calculation": ["VASP, LAK single point, 2 runs (3 atoms): 21 s (5×5×5 k-mesh, spin-polarised, light settings) and 23 s (8×8×8 k-mesh) on 4 vCPUs (AMD EPYC).", "The learned potential PET-OMat, finite-difference Hessian to precondition DFT's relaxation (3 atoms): 9 s on 4 vCPUs (AMD EPYC).", "VASP, LAK relaxation (3 atoms, 5×5×5 k-mesh, 3 steps): 36 s on 4 vCPUs (AMD EPYC).", "VASP, LAK single point with band energies (3 atoms, 7×7×7 k-mesh, bands at 77 k-points): 60 s on 4 vCPUs (AMD EPYC).", "Together these used 9.9 vCPU-minutes."]}}